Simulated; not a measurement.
{"formula": "NaLiAc2Te4", "space_group": "P2/m", "property": "Bader charges", "method": {"name": "r²SCAN+rVV10, with Bader's analysis of the density", "program": "our DFT code", "known_error": "In our tests on over 100 crystals, our DFT code's and VASP's mean charges of an element differed by 0.01 e in the median, and by about 0.3 e at most, in perchlorates, where our DFT code's match a calculation with all the electrons."}, "notes": ["A Bader charge is not an oxidation state: in a salt it's usually smaller, and in an alloy it also counts how the atoms share the space.", "Our own script averages the atoms' charges, and gives any maximum of the density on a bond between two like atoms of a non-metal or metalloid to those atoms.", "The values leave out spin–orbit coupling.", "The remaining notes are on the crystal's structure and ground state.", "The gap in r²SCAN+rVV10 is typically 20 to 30% too narrow, by our tests.", "With spin–orbit coupling a gap in r²SCAN+rVV10 is usually too narrow, so it needn't be nearer the real one than the gap without."], "values": {"mean_charges_e": {"Na": 0.85, "Li": 0.92, "Ac": 1.9, "Te": -1.39}, "mean_basin_volumes_Å3": {"Na": 10.2, "Li": 4.8, "Ac": 27.2, "Te": 52.6}}, "structure": {"cell": {"a": 7.768, "b": 4.715, "c": 8.166, "beta": 110.51}, "sites": [["Na", "1a", 0, 0, 0], ["Li", "1f", 0, 0.5, 0.5], ["Ac", "1e", 0.5, 0.5, 0], ["Ac", "1g", 0.5, 0, 0.5], ["Te", "2m", 0.2372, 0, 0.7429], ["Te", "2n", 0.2396, 0.5, 0.2494]], "relaxed_in": "r²SCAN+rVV10", "starting_structure": "a calculated one from the Alexandria database"}, "ground_state": {"method": "r²SCAN+rVV10", "program": "our DFT code", "energy_above_hull_meV_per_atom": 45, "magnetic_order": "none"}, "run_times": {"this_property": ["Our DFT code, r²SCAN+rVV10 single point with Bader charges (8 atoms, 140 k-points): 57 s on 4 vCPUs (Intel Xeon)."]}}